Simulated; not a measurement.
{"formula": "CaYb(CN2)Cl2", "space_group": "Cm", "property": "electric field gradients and quadrupole couplings", "method": {"name": "r²SCAN", "program": "dft", "known_error": "In our tests on 74 crystals, 83 quadrupole couplings of various elements lay typically 10% from the measured ones, and within 25% four times in five, though small ones can be far off."}, "notes": ["The gradients are for atoms at rest. Vzz is the tensor's principal value of largest size. A coupling is the size of eQVzz/h, for the isotope's tabulated quadrupole moment Q (Stone, IAEA, INDC(NDS)-0833, 2021). A site's number counts its element's sites in the structure's order.", "Spin–orbit coupling is left out, which can move the gradients at and beside Yb. In our tests it moved some heavy elements' by next to nothing, and Bi's in Bi₂Se₃ by over half.", "The remaining notes are on the crystal's structure and ground state.", "r²SCAN binds trivalent Yb too weakly, by about 0.6 eV for each Yb atom beyond its usual error, and divalent YbCl₂ by 0.4, in our tests against measurement.", "r²SCAN puts ytterbium's filled 4f states too high, so the real gap may be much wider than r²SCAN's.", "With spin–orbit coupling a gap in r²SCAN is usually too narrow, so it needn't be nearer the real one than the gap without."], "values": {"sites": {"Ca": {"Vzz_1e21_V_per_m2": 1.18, "asymmetry": 0.76, "isotope": "43Ca", "quadrupole_coupling_size_MHz": 1.16, "highest_NQR_line_MHz": 0.234}, "Yb": {"Vzz_1e21_V_per_m2": 5.89, "asymmetry": 0.58}, "C": {"Vzz_1e21_V_per_m2": -4.2, "asymmetry": 0.05}, "N1": {"Vzz_1e21_V_per_m2": 1.39, "asymmetry": 0.02, "isotope": "14N", "quadrupole_coupling_size_MHz": 0.688, "highest_NQR_line_MHz": 0.519}, "N2": {"Vzz_1e21_V_per_m2": 1.49, "asymmetry": 0.01, "isotope": "14N", "quadrupole_coupling_size_MHz": 0.736, "highest_NQR_line_MHz": 0.554}, "Cl1": {"Vzz_1e21_V_per_m2": 1.48, "asymmetry": 0.2, "Vzz_axis": "along a", "isotope": "35Cl", "quadrupole_coupling_size_MHz": 2.93, "highest_NQR_line_MHz": 1.47}, "Cl2": {"Vzz_1e21_V_per_m2": 1.11, "asymmetry": 0.38, "Vzz_axis": "along a", "isotope": "35Cl", "quadrupole_coupling_size_MHz": 2.2, "highest_NQR_line_MHz": 1.12}}}, "structure": {"cell": {"a": 9.358, "b": 3.964, "c": 6.92, "beta": 98.38}, "sites": [["Ca", "2a", 0, 0, 0], ["Yb", "2a", 0.3717, 0, 0.5439], ["C", "2a", 0.6858, 0, 0.7711], ["N", "2a", 0.5673, 0, 0.8272], ["N", "2a", 0.8045, 0, 0.7147], ["Cl", "2a", 0.0603, 0, 0.4209], ["Cl", "2a", 0.3138, 0, 0.1268]], "relaxed_in": "r²SCAN", "starting_structure": "a calculated one from the Open Quantum Materials Database"}, "ground_state": {"method": "r²SCAN", "program": "dft", "energy_above_hull_meV_per_atom": 0, "magnetic_order": "none"}, "notes_on_the_results": {"notes": ["By Löwdin's projections, Cl1's p orbital along the axis of Vzz holds 1.80 electrons, and the two across it 1.83 each on average; Cl2's p orbital along the axis of Vzz holds 1.83 electrons, and the two across it 1.84 each on average. These counts move charge from anions to cations, so they compare only between sites with like neighbours, and to about 0.03 electron. In our tests an imbalance of under 0.2 electron followed the gradient poorly."]}, "run_times": {"this_property": ["r²SCAN single point with electric field gradients (7 atoms, 320 k-points): 35 s on 4 vCPUs (Intel Xeon).", "r²SCAN single point (7 atoms, 320 k-points): 45 s on 4 vCPUs (Intel Xeon).", "Together these used 5.3 vCPU-minutes."]}}